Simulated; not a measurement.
{"formula": "Nb0.5Cr0.5Si2", "space_group": "P6_222", "property": "random alloy", "of": {"alloy": "Nb1-xCrxSi2", "x": 0.5}, "method": {"name": "r²SCAN on a special quasirandom cell of 54 atoms, at 0 K and without the entropy of mixing", "program": "The DFT code, and icet 4.0 for the arrangement", "known_error": "We have no test on such alloys, and in our tests on eight alloys of two metals, the mixing energy missed the measured or fitted one by 17 meV per atom on average, and by 48 in Cu–Au."}, "notes": ["In our tests on metals, r²SCAN made strong magnets' moments 14% too large on average, and gave moments to many that have no magnetic order, which can also shift a mixing energy.", "The distances are means over each shared site's 10 nearest atoms.", "r²SCAN puts the magnetic metals Cr, Fe and Co too low in energy beside many of their compounds, so one that has been made can seem unstable, most of all where that element is among its competing phases. In our tests, the formation energies of CoSb, Co₂P, Zr₂Co, HfCo₂, FeGe, FeSi and Cr₃Si lay about 0.1 to 0.2 eV per atom above measured ones, but those of Pt's alloys with Cr or Fe (CrPt₃, FePt, FePt₃ and Fe₃Pt) lay about as far below."], "caution": "Some of these results are doubtful; see the notes after them.", "structure": {"cell": {"a": 4.613, "c": 6.441}, "sites": [[{"Nb": 0.5, "Cr": 0.5}, "3c", 0.5, 0, 0], ["Si", "6i", 0.1618, 0.3236, 0]], "relaxed_in": "r²SCAN", "starting_structure": "one between the relaxed NbSi2 and CrSi2, both begun in the structure of NbSi2, which is a measured one from the Crystallography Open Database"}, "values": {"mixing_energy_meV_per_atom": 72.6, "interaction_parameter_eV_per_shared_site": 0.871, "formation_energy_eV_per_atom": -0.318, "net_spin_moment_μB_per_atom": 0.04, "mean_sizes_of_spin_moments_in_atomic_spheres_μB": {"Cr": 0.51}, "density_g_per_cm3": 5.4, "volume_Å3_per_atom": 13.19, "volume_above_vegards_law_percent": 1.3, "mean_nearest_neighbour_distances_Å": {"Nb–Si": 2.65, "Cr–Si": 2.58}}, "ground_state": {"method": "r²SCAN", "program": "dft", "energy_above_hull_meV_per_atom": 83}, "notes_on_the_results": {"notes": ["The cell has no gap in r²SCAN, so HSE06 wasn't run.", "Among measured and predicted phases the hull is of CrSi2 (I4/mmm) and NbSi2 (P6_422), and lies 10 meV per atom below the end members in this structure, from which the mixing energy is taken.", "The mixing energy takes the end members on the cell's own k-points, and would be 72.7 meV per atom with them on their usual meshes. In our tests on small cells of metals, the k-points left errors of up to 4 meV per atom in the mixing energy.", "Neither end member was found to have moments, and the cell was started with parallel spins on Nb. Another cell, which was started without spin, gave a mixing energy of 73.4 meV per atom, at x = 0.5. No other start was tried, so a lower state may exist.", "Of its spins, 1 of the 6 on Cr ended against the net moment, and none had turned over.", "The structure is the supercell's average, in NbSi2's symmetry, and the atoms lie up to 0.13 Å from its sites. A learned potential took the relaxation's first steps, and DFT finished it.", "The formation energy is relative to antiferromagnetic bcc Cr, bcc Nb and diamond Si.", "The CrSi₂ on the hull lies 21 meV per atom below a measured form, which is in space group P6_422 (COD 1532201)."]}, "run_times": {"this_property": ["r²SCAN single point, 5 runs (9 atoms): from 7 s (384 k-points, light settings) to 12 s (968 k-points) on 4 vCPUs (AMD EPYC), summing to 50 s.", "r²SCAN relaxation (9 atoms, 384 k-points, 4 steps): 10 s on 4 vCPUs (AMD EPYC).", "r²SCAN single point with band energies (9 atoms, 384 k-points, bands at 152 k-points): 21 s on 4 vCPUs (AMD EPYC).", "The learned potential PET-OMat, first guess at the structure, which DFT may not use (9 atoms): 6 s on 4 vCPUs (AMD EPYC).", "r²SCAN single point, 3 runs (9 atoms): from 8 s (108 k-points, spin-polarised) to 11 s (486 k-points) on 4 vCPUs (Intel Xeon), summing to 28 s.", "r²SCAN single point, 4 runs: from 18 s (9 atoms, 840 k-points) to 7.2 min (54 atoms, 140 k-points, spin-polarised) on 16 vCPUs (Intel Xeon), summing to 10 min.", "r²SCAN relaxation (9 atoms, 245 k-points, 5 steps): 8 s on 4 vCPUs (Intel Xeon).", "r²SCAN relaxation, 2 runs (54 atoms, 60 k-points): 2.0 min (5 steps) and 5.4 min (spin-polarised, 4 steps) on 16 vCPUs (Intel Xeon).", "r²SCAN single point with band energies, 3 runs (9 atoms, 245 k-points): from 5 s (bands at 9 k-points) to 12 s (bands at 111 k-points) on 4 vCPUs (Intel Xeon), summing to 25 s.", "The learned potential PET-OMat, relaxations of the shaken end members, with the choice of their supercell (54 atoms): 13 s on 4 vCPUs (AMD EPYC).", "icet and the learned potential PET-OMat, search for a special quasirandom structure, and its relaxation to start DFT from (54 atoms): 14 s on 4 vCPUs (AMD EPYC).", "r²SCAN relaxation, unconverged (54 atoms, 60 k-points, spin-polarised, 6 steps): 20 min on 16 vCPUs (Intel Xeon).", "Together these used 10 vCPU-hours.", "Its runs, timed or not, include those on its pure end members."]}}